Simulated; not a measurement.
{"material": "LaZn on InAlAs₂(001)", "family": "metallic compounds on III–V and II–VI semiconductors", "design": {"semiconductor": "InAlAs2", "face": "(001)", "contact": "LaZn"}, "name": "LaZn on InAlAs₂(001)", "semiconductor": "InAlAs2", "semiconductor_face": "(001)", "contact": "LaZn", "contact_structure": "relaxed from COD 9008827", "contact_space_group": "Pm-3m", "spin": "none, so any magnetic order is left out", "terminating_element": null, "segregated_element": null, "method": "Periodic cells of alternating semiconductor and contact, each with two interfaces and its own orientation of the contact, which takes the strain. The learned potential PET-MAD chose each cell's endings and arrangement. Our DFT code then relaxed all but the semiconductor's middle in r²SCAN (PAW, 480 eV). A barrier joins r²SCAN's Fermi level to the bulk's HSE06 band edges through the electrostatic potential in that middle, with spin–orbit coupling in the valence edge. It and the interface energy are means of the cell's two interfaces. The interface energy is against the bulk semiconductor and the strained contact, whose strain energy is the learned potential's, at the chemical potentials given, which are in the middle of any range that is left free, and against the pure element for any added atoms. That with no reservoir has each cell at the potentials that favour it least, of those that the two crystals allow with the difference between the two mixed elements held as given. A relaxation has settled once its forces are under 0.12 eV/Å and the next step promises under 0.03 eV, or once they are under 0.35 eV/Å and two steps have gained under 0.03 eV.", "check_against_measurements": {"summary": "This method failed its comparison with measurements on such contacts. Against 47 published barriers of cleanly laid contacts on III–V crystals, nearly all pure metals and two on an antimony-covered face, it was 0.30 eV off (root mean square), and 0.19 eV too low on average. The difference between two contacts on one crystal was 0.22 eV off, which is worse than the 0.17 eV of predicting none, though the difference between two semiconductors under one metal did beat that. These compounds, the ordered alloys and interface energies are unchecked. So these values are this method's, and aren't known to be a real contact's.", "properties": {}}, "notes": ["arsenic's chemical potential is against its layers as r²SCAN relaxed them, which lie much further apart than in grey arsenic", "every interface is clean and at 0 K; the search lets the outer 3 to 4 Å of each crystal mix, which for a reactive metal can take up most or all of the contact, as that may be only 11 Å thick", "the search is short and can miss the lowest arrangement, and the barriers have no image lowering or band bending", "the k-mesh is shifted to leave out the zone's centre, so states at a band's very edge aren't sampled; a negative barrier means that the Fermi level lies in the band, and its size is rough", "VASP supplied the band edges' small steps from the k-mesh to the true extrema, and the spin–orbit shift", "the two mixed elements' chemical potentials differ as the energies of formation of InAs and AlAs do, or as nearly as the contact allows", "InAlAs₂ is an ordered crystal, which stands for the alloy with equal parts"], "caution": "Some of these results are doubtful; see the notes after them.", "electron_barrier_eV": 0.18, "hole_barrier_eV": 1.18, "hse06_band_gap_eV": 1.36, "interface_energy_J_per_m2": -1.69, "interface_energy_with_no_reservoir_J_per_m2": -1.23, "values_are": "means over the cells", "cells_without_a_result": 0, "barrier_standard_error_eV": 0.38, "barrier_standard_error_is": "from the difference between a cell's two interfaces", "chemical_potentials_against_the_elements_eV": {"In": -0.37, "Al": -0.85, "As": -0.37, "La": -0.34, "Zn": -0.34}, "cells": [{"contact_face": "(100)", "contact_strains_percent": [-0.9, -0.9], "area_angstrom2": 69.1, "formula": "Al16As39In16La19Zn15", "electron_barrier_eV": 0.18, "hole_barrier_eV": 1.18, "interface_energy_J_per_m2": -1.69, "rough_electron_barriers_at_the_semiconductors_upper_and_lower_faces_from_the_field_in_its_middle_eV": [-0.2, 0.56], "k_mesh": [4, 4, 1], "largest_force_eV_per_angstrom": 0.088, "relaxation_settled": true, "thickest_mixed_layer_angstrom": 6.0, "contact_atoms": 34, "contact_atoms_over_3.6_angstrom_from_the_semiconductors": 6, "structure_from_the_learned_potential": {"lattice_angstrom": [[8.311, 0.0, 0.0], [0.0, 8.311, 0.0], [3.081, -3.469, 38.47]], "species": ["As", "Zn", "Zn", "Zn", "Zn", "Zn", "La", "La", "As", "As", "As", "As", "La", "La", "In", "La", "In", "In", "As", "As", "As", "As", "In", "Al", "Al", "Al", "Al", "As", "As", "As", "As", "In", "In", "In", "In", "As", "As", "As", "As", "Al", "Al", "Al", "Al", "As", "As", "As", "As", "In", "In", "In", "In", "As", "As", "As", "As", "Al", "Al", "Al", "Al", "As", "As", "As", "As", "In", "In", "In", "In", "As", "As", "As", "As", "Al", "Al", "Al", "Al", "As", "As", "As", "As", "La", "La", "La", "La", "Zn", "Zn", "As", "Zn", "Zn", "As", "Zn", "La", "La", "La", "La", "La", "Zn", "Zn", "Zn", "Zn", "Zn", "La", "La", "La", "La", "La"], "cartesian_positions_angstrom": [[2.766, 4.253, -16.153], [7.157, 1.585, -15.101], [5.242, 5.708, -15.894], [8.798, 8.024, -15.388], [4.724, 0.151, -15.187], [5.945, 3.742, -14.336], [2.525, 6.383, -13.738], [2.439, 2.345, -13.679], [4.413, 4.311, -12.494], [0.061, 4.202, -13.206], [0.392, 8.619, -12.818], [4.256, 0.199, -12.571], [6.561, 6.594, -13.002], [6.435, 2.102, -11.552], [1.415, 5.288, -10.992], [2.085, 8.28, -10.162], [5.854, 4.757, -9.948], [6.221, 7.721, -9.689], [4.405, 2.026, -8.789], [8.162, 1.954, -8.768], [3.93, 6.286, -8.655], [0.051, 6.293, -8.642], [2.128, 3.152, -9.478], [0.028, 0.025, -7.209], [-0.047, 4.117, -7.332], [4.228, 8.33, -7.227], [4.13, 4.148, -7.265], [6.274, -0.0, -5.875], [6.215, 4.159, -5.929], [2.125, 0.014, -5.908], [2.033, 4.135, -5.937], [6.233, 6.233, -4.298], [6.233, 2.078, -4.298], [2.078, 6.233, -4.298], [2.078, 2.078, -4.298], [0.0, 6.233, -2.695], [0.0, 2.078, -2.695], [4.156, 6.233, -2.695], [4.156, 2.078, -2.695], [0.0, 0.0, -1.348], [0.0, 4.156, -1.348], [4.156, 8.311, -1.348], [4.156, 4.156, -1.348], [6.233, 0.0, 0.0], [6.233, 4.156, 0.0], [2.078, 0.0, 0.0], [2.078, 4.156, 0.0], [6.233, 6.233, 1.603], [6.233, 2.078, 1.603], [2.078, 6.233, 1.603], [2.078, 2.078, 1.603], [0.0, 6.233, 3.206], [0.0, 2.078, 3.206], [4.156, 6.233, 3.206], [4.156, 2.078, 3.206], [0.0, 0.0, 4.554], [0.0, 4.156, 4.554], [4.156, 8.311, 4.554], [4.156, 4.156, 4.554], [6.234, -0.0, 5.923], [6.234, 4.143, 5.931], [2.076, 0.001, 5.928], [2.077, 4.146, 5.928], [6.224, 6.232, 7.489], [2.069, 6.23, 7.492], [6.213, 2.066, 7.512], [2.095, 2.074, 7.512], [8.301, 6.215, 9.135], [8.312, 2.053, 9.132], [4.154, 2.057, 9.167], [4.148, 6.225, 9.107], [8.283, 4.128, 10.42], [8.293, 8.294, 10.444], [4.155, 4.172, 10.432], [4.164, 8.265, 10.468], [2.079, 4.127, 11.858], [6.204, 4.189, 11.918], [2.097, 8.272, 11.995], [6.217, 8.311, 11.97], [8.281, 2.017, 13.048], [0.047, 6.235, 12.98], [4.257, 6.312, 13.326], [4.064, 2.061, 13.067], [6.138, 3.794, 14.439], [2.192, 4.39, 14.368], [1.354, 2.359, 15.638], [2.63, 8.352, 15.341], [5.354, 1.419, 15.698], [6.918, 5.902, 15.503], [4.132, 3.995, 15.92], [3.091, 1.847, 18.084], [-0.182, -0.035, 16.934], [4.749, 7.133, 17.187], [1.523, 5.513, 17.014], [7.021, 3.311, 17.307], [6.097, 0.778, 19.279], [2.027, 7.629, 19.238], [7.021, 5.89, 19.087], [4.256, 4.512, 18.59], [0.363, 1.83, 19.725], [2.918, 1.259, 22.209], [-0.13, -0.726, 21.273], [4.439, 6.701, 20.829], [1.462, 4.481, 20.757], [6.017, 3.508, 20.974]]}, "structure_relaxed_in_r2scan": {"lattice_angstrom": [[8.311, 0.0, 0.0], [0.0, 8.311, 0.0], [3.185, -3.354, 38.634]], "species": ["As", "Zn", "Zn", "Zn", "Zn", "Zn", "La", "La", "As", "As", "As", "As", "La", "La", "In", "La", "In", "In", "As", "As", "As", "As", "In", "Al", "Al", "Al", "Al", "As", "As", "As", "As", "In", "In", "In", "In", "As", "As", "As", "As", "Al", "Al", "Al", "Al", "As", "As", "As", "As", "In", "In", "In", "In", "As", "As", "As", "As", "Al", "Al", "Al", "Al", "As", "As", "As", "As", "In", "In", "In", "In", "As", "As", "As", "As", "Al", "Al", "Al", "Al", "As", "As", "As", "As", "La", "La", "La", "La", "Zn", "Zn", "As", "Zn", "Zn", "As", "Zn", "La", "La", "La", "La", "La", "Zn", "Zn", "Zn", "Zn", "Zn", "La", "La", "La", "La", "La"], "cartesian_positions_angstrom": [[2.72, 4.265, -16.269], [7.052, 1.616, -15.159], [5.135, 5.756, -15.974], [8.691, 8.044, -15.415], [4.644, 0.108, -15.283], [5.812, 3.761, -14.425], [2.478, 6.366, -13.868], [2.423, 2.31, -13.826], [4.3, 4.289, -12.522], [-0.006, 4.147, -13.375], [0.37, 8.603, -12.868], [4.213, 0.181, -12.642], [6.502, 6.592, -13.109], [6.429, 2.077, -11.64], [1.292, 5.178, -11.164], [2.141, 8.162, -10.289], [5.78, 4.806, -10.144], [6.406, 7.621, -9.781], [4.402, 2.034, -8.782], [8.174, 1.927, -8.755], [3.974, 6.257, -8.638], [0.179, 6.309, -8.563], [2.123, 3.106, -9.587], [0.083, 0.018, -7.172], [-0.027, 4.121, -7.35], [4.25, 8.325, -7.237], [4.141, 4.144, -7.259], [6.294, 0.004, -5.86], [6.235, 4.154, -5.924], [2.171, 0.023, -5.862], [2.043, 4.135, -5.914], [6.233, 6.233, -4.298], [6.233, 2.078, -4.298], [2.078, 6.233, -4.298], [2.078, 2.078, -4.298], [0.0, 6.233, -2.695], [0.0, 2.078, -2.695], [4.156, 6.233, -2.695], [4.156, 2.078, -2.695], [0.0, 0.0, -1.348], [0.0, 4.156, -1.348], [4.156, 8.311, -1.348], [4.156, 4.156, -1.348], [6.233, 0.0, 0.0], [6.233, 4.156, 0.0], [2.078, 0.0, 0.0], [2.078, 4.156, 0.0], [6.233, 6.233, 1.603], [6.233, 2.078, 1.603], [2.078, 6.233, 1.603], [2.078, 2.078, 1.603], [0.0, 6.233, 3.206], [0.0, 2.078, 3.206], [4.156, 6.233, 3.206], [4.156, 2.078, 3.206], [0.0, 0.0, 4.554], [0.0, 4.156, 4.554], [4.156, 8.311, 4.554], [4.156, 4.156, 4.554], [6.236, -0.017, 5.911], [6.235, 4.137, 5.903], [2.076, -0.01, 5.919], [2.077, 4.141, 5.911], [6.227, 6.209, 7.495], [2.076, 6.214, 7.505], [6.224, 2.062, 7.497], [2.099, 2.07, 7.514], [8.301, 6.186, 9.113], [8.31, 2.058, 9.095], [4.17, 2.05, 9.122], [4.157, 6.187, 9.095], [8.296, 4.107, 10.456], [8.284, 8.285, 10.406], [4.166, 4.132, 10.46], [4.175, 8.256, 10.429], [2.091, 4.075, 11.871], [6.211, 4.148, 11.946], [2.083, 8.263, 11.879], [6.221, 8.281, 11.913], [8.286, 1.975, 13.143], [0.062, 6.238, 13.081], [4.266, 6.283, 13.378], [3.995, 1.974, 13.19], [6.133, 3.776, 14.46], [2.12, 4.356, 14.373], [1.456, 2.268, 15.646], [2.428, 8.163, 15.321], [5.447, 1.53, 15.767], [6.727, 5.979, 15.488], [4.095, 4.047, 15.966], [3.075, 1.881, 18.154], [-0.237, -0.008, 16.975], [4.693, 7.278, 17.245], [1.434, 5.456, 16.977], [6.948, 3.412, 17.355], [6.113, 0.893, 19.397], [2.1, 7.514, 19.236], [7.113, 5.991, 19.153], [4.161, 4.602, 18.677], [0.346, 2.007, 19.726], [2.928, 1.335, 22.252], [-0.039, -0.576, 21.344], [4.58, 6.748, 20.907], [1.504, 4.612, 20.809], [5.998, 3.65, 21.042]]}}], "notes_on_the_results": {"notes": ["in cell 1 the two interfaces together are rich in the semiconductor's anions, as the search could choose among a face's endings and add atoms; a real contact with fewer to draw on could have another barrier", "at electron barriers under 0.08 eV the Fermi level is inside r²SCAN's own conduction band, whose electrons may hold the barrier up", "in its cell the two crystals have mixed, so the interface isn't abrupt: the barrier there is that of the mixed layer found, and not of the contact's own crystal and face, and the interface energy includes the heat of that reaction, as far as this thin cell and short search let it go", "the search could add or remove atoms at the chemical potentials given, as if from a reservoir, and the interface energy includes what that gained; had the two crystals been their only source, with pure elements left over or the alloy's proportions shifted, the same cells would give −1.23 J/m², or less if those elements reacted in turn", "along (001) this ordered alloy is a stack of pure planes, and the search tried only three of each face's four endings, so which parent compound's layer meets the contact, and a surplus of up to a plane, may come from that limit or from only a slight preference"]}, "run_times": ["structure search with the learned potential PET-MAD (105 atoms): 485 s on 16 vCPUs (Intel Xeon).", "r²SCAN relaxation in our DFT code (105 atoms): 132 s on 16 vCPUs (AMD EPYC).", "r²SCAN single point in our DFT code (105 atoms): 1,119 s on 16 vCPUs (Intel Xeon)."]}